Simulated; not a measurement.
{"series": "Dopants on 0.926% of the C sites of 3C-SiC (4.5×10²⁰ cm⁻³)", "what_changes": "the dopant", "about": "These values are gathered from the members' own records, and the series may have further members that aren't given here. A pair of members is compared in the methods that have both. The methods disagree on it if two put it in opposite orders, each by more than any stated margin, and it's otherwise too close to tell if one is within that margin. Signs are counted likewise. A percentage is null where the mean size is within the margin. Agreement between methods doesn't show that they're right.", "quantities": [{"quantity": "free electrons for each dopant, with holes negative", "methods_and_checks": ["Plane-wave PAW calculations in VASP 6.6.1 (our patched build) of ordered supercells with the undoped lattice, on r²SCAN's structures (with rVV10 in a layered host), with no spin–orbit coupling. Our own script unfolds their bands onto the host's."], "members": [{"member": "B", "note": "In r²SCAN, TASK and LAK it has a moment. In r²SCAN, TASK and LAK its carriers are neither clearly free nor clearly bound. In r²SCAN, TASK and LAK a band edge isn't well defined."}, {"member": "N", "r²SCAN": 1.0, "TASK": 1.0, "LAK": 1.0}, {"member": "Al", "note": "In r²SCAN, TASK and LAK it has a moment.", "r²SCAN": 0.0, "TASK": 0.0, "LAK": 0.0}, {"member": "P", "r²SCAN": 1.0, "TASK": 1.0, "LAK": 1.0}, {"member": "Ga", "note": "In r²SCAN, TASK and LAK it has a moment.", "r²SCAN": 0.0, "TASK": 0.0, "LAK": 0.0}, {"member": "Ge", "note": "In r²SCAN, TASK and LAK a band edge isn't well defined.", "r²SCAN": 0.0, "TASK": 0.0, "LAK": 0.0}, {"member": "As", "r²SCAN": 1.0, "TASK": 1.0, "LAK": 1.0}, {"member": "In", "note": "In r²SCAN, TASK and LAK it has a moment.", "r²SCAN": 0.0, "TASK": 0.0, "LAK": 0.0}, {"member": "Sn", "note": "In r²SCAN, TASK and LAK other states lie between the host's edges, so the cell's own gap is narrower.", "r²SCAN": 0.0, "TASK": 0.0, "LAK": 0.0}, {"member": "Sb", "r²SCAN": 1.0, "TASK": 1.0, "LAK": 1.0}, {"member": "Te", "r²SCAN": 2.0, "TASK": 2.0, "LAK": 2.0}, {"member": "Bi", "note": "In r²SCAN, TASK and LAK its effect on the Fermi level is uncertain. In r²SCAN, TASK and LAK a band edge isn't well defined. In TASK and LAK it mixes so much with the band that its mass is rough.", "r²SCAN": 1.0, "TASK": 1.0, "LAK": 1.0}], "agreement": {"margin": 0.15, "all methods": {"on_each_member's_sign": {"agree": 6, "disagree": 0, "too_close_to_tell": 5}, "on_each_pair's_order": {"agree": 35, "disagree": 0, "too_close_to_tell": 20}}, "TASK against r²SCAN": {"on_each_member's_sign": {"agree": 6, "disagree": 0, "too_close_to_tell": 5}, "on_each_pair's_order": {"agree": 35, "disagree": 0, "too_close_to_tell": 20}, "mean_difference": 0.0, "mean_absolute_difference_as_percent_of_the_mean_size": 0.0, "mean_absolute_difference_in_changes_between_members_as_percent_of_their_mean_size": 0.0}, "LAK against r²SCAN": {"on_each_member's_sign": {"agree": 6, "disagree": 0, "too_close_to_tell": 5}, "on_each_pair's_order": {"agree": 35, "disagree": 0, "too_close_to_tell": 20}, "mean_difference": 0.0, "mean_absolute_difference_as_percent_of_the_mean_size": 0.0, "mean_absolute_difference_in_changes_between_members_as_percent_of_their_mean_size": 0.0}}}, {"quantity": "the gap between the cell's own filled and empty bands, at the undoped lattice, in eV", "methods_and_checks": ["Plane-wave PAW calculations in VASP 6.6.1 (our patched build) of ordered supercells with the undoped lattice, on r²SCAN's structures (with rVV10 in a layered host), with no spin–orbit coupling. Our own script unfolds their bands onto the host's. It's over the k-points that were run, and counts the dopant's own bands. It's negative where they overlap, and isn't given where the carriers are clearly free or a band is partly filled."], "members": [{"member": "B", "note": "In r²SCAN, TASK and LAK it has a moment. In r²SCAN, TASK and LAK its carriers are neither clearly free nor clearly bound. In r²SCAN, TASK and LAK a band edge isn't well defined."}, {"member": "Al", "note": "In r²SCAN, TASK and LAK it has a moment."}, {"member": "Ga", "note": "In r²SCAN, TASK and LAK it has a moment."}, {"member": "Ge", "note": "In r²SCAN, TASK and LAK a band edge isn't well defined.", "r²SCAN": 1.355, "TASK": 1.587, "LAK": 1.722}, {"member": "In", "note": "In r²SCAN, TASK and LAK it has a moment."}, {"member": "Sn", "note": "In r²SCAN, TASK and LAK other states lie between the host's edges, so the cell's own gap is narrower.", "r²SCAN": 0.884, "TASK": 1.059, "LAK": 1.19}, {"member": "Bi", "note": "In r²SCAN, TASK and LAK its effect on the Fermi level is uncertain. In r²SCAN, TASK and LAK a band edge isn't well defined. In TASK and LAK it mixes so much with the band that its mass is rough."}], "agreement": {"margin": 0.01, "all methods": {"on_each_member's_sign": {"agree": 2, "disagree": 0}, "on_each_pair's_order": {"agree": 1, "disagree": 0}}, "TASK against r²SCAN": {"on_each_member's_sign": {"agree": 2, "disagree": 0}, "on_each_pair's_order": {"agree": 1, "disagree": 0}, "mean_difference": 0.203, "mean_absolute_difference_as_percent_of_the_mean_size": 18.2, "mean_absolute_difference_in_changes_between_members_as_percent_of_their_mean_size": 12.1}, "LAK against r²SCAN": {"on_each_member's_sign": {"agree": 2, "disagree": 0}, "on_each_pair's_order": {"agree": 1, "disagree": 0}, "mean_difference": 0.336, "mean_absolute_difference_as_percent_of_the_mean_size": 30.1, "mean_absolute_difference_in_changes_between_members_as_percent_of_their_mean_size": 13.0}}}, {"quantity": "the change in the gap between the host's band edges, at the undoped lattice, in eV", "methods_and_checks": ["Plane-wave PAW calculations in VASP 6.6.1 (our patched build) of ordered supercells with the undoped lattice, on r²SCAN's structures (with rVV10 in a layered host), with no spin–orbit coupling. Our own script unfolds their bands onto the host's. None of these functionals has the carriers' dynamical screening, which narrows a real doped crystal's gap, and only the hybrid has part of their exchange. The gap's narrowing by carriers missed our check: for Si in β-Ga₂O₃ and Zn in GaAs, HSE06 gave only about 12% of that inferred from measurements, and the meta-GGAs about 5%. For 11 isovalent dopants in tetrahedral hosts and In₂O₃, HSE06's change of gap, with the lattice free, always had the measured sign, and a median error of 0.02 eV, or 18% (15 to 34% in the meta-GGAs). It missed our check on the differences between one host's dopants. The array's shape matters. For 147 dopants in two shapes of cell, scaled to one concentration, r²SCAN's change of gap differed by a median of 0.012 eV (28% of it), and for one in ten by over 0.04 eV, or more than its own size. The edges are the host's own, at Γ and at X, and each is the mean of any states that the dopant splits, at one k-point of the cell. Its own states, a split-off one or another valley may lie further into the gap."], "members": [{"member": "B", "note": "In r²SCAN, TASK and LAK it has a moment. In r²SCAN, TASK and LAK its carriers are neither clearly free nor clearly bound. In r²SCAN, TASK and LAK a band edge isn't well defined."}, {"member": "N", "r²SCAN": -0.009, "TASK": -0.017, "LAK": -0.02}, {"member": "Al", "note": "In r²SCAN, TASK and LAK it has a moment.", "r²SCAN": 0.078, "TASK": 0.077, "LAK": 0.066}, {"member": "P", "r²SCAN": -0.033, "TASK": -0.046, "LAK": -0.049}, {"member": "Ga", "note": "In r²SCAN, TASK and LAK it has a moment.", "r²SCAN": 0.083, "TASK": 0.083, "LAK": 0.074}, {"member": "Ge", "note": "In r²SCAN, TASK and LAK a band edge isn't well defined."}, {"member": "As", "r²SCAN": -0.047, "TASK": -0.06, "LAK": -0.066}, {"member": "In", "note": "In r²SCAN, TASK and LAK it has a moment.", "r²SCAN": 0.076, "TASK": 0.071, "LAK": 0.059}, {"member": "Sn", "note": "In r²SCAN, TASK and LAK other states lie between the host's edges, so the cell's own gap is narrower.", "r²SCAN": 0.073, "TASK": 0.07, "LAK": 0.058}, {"member": "Sb", "r²SCAN": -0.194, "TASK": -0.232, "LAK": -0.245}, {"member": "Te", "r²SCAN": -0.09, "TASK": -0.116, "LAK": -0.132}, {"member": "Bi", "note": "In r²SCAN, TASK and LAK its effect on the Fermi level is uncertain. In r²SCAN, TASK and LAK a band edge isn't well defined. In TASK and LAK it mixes so much with the band that its mass is rough."}], "agreement": {"margin": 0.01, "all methods": {"on_each_member's_sign": {"agree": 8, "disagree": 0, "too_close_to_tell": 1}, "on_each_pair's_order": {"agree": 30, "disagree": 0, "too_close_to_tell": 6}}, "TASK against r²SCAN": {"on_each_member's_sign": {"agree": 8, "disagree": 0, "too_close_to_tell": 1}, "on_each_pair's_order": {"agree": 30, "disagree": 0, "too_close_to_tell": 6}, "mean_difference": -0.0119, "mean_absolute_difference_as_percent_of_the_mean_size": 15.7, "mean_absolute_difference_in_changes_between_members_as_percent_of_their_mean_size": 13.0}, "LAK against r²SCAN": {"on_each_member's_sign": {"agree": 8, "disagree": 0, "too_close_to_tell": 1}, "on_each_pair's_order": {"agree": 30, "disagree": 0, "too_close_to_tell": 6}, "mean_difference": -0.0213, "mean_absolute_difference_as_percent_of_the_mean_size": 28.1, "mean_absolute_difference_in_changes_between_members_as_percent_of_their_mean_size": 14.1}}}, {"quantity": "the change in the gap once the lattice is free, in eV", "methods_and_checks": ["Plane-wave PAW calculations in VASP 6.6.1 (our patched build) of ordered supercells with the undoped lattice, on r²SCAN's structures (with rVV10 in a layered host), with no spin–orbit coupling. Our own script unfolds their bands onto the host's. None of these functionals has the carriers' dynamical screening, which narrows a real doped crystal's gap, and only the hybrid has part of their exchange. The gap's narrowing by carriers missed our check: for Si in β-Ga₂O₃ and Zn in GaAs, HSE06 gave only about 12% of that inferred from measurements, and the meta-GGAs about 5%. For 11 isovalent dopants in tetrahedral hosts and In₂O₃, HSE06's change of gap, with the lattice free, always had the measured sign, and a median error of 0.02 eV, or 18% (15 to 34% in the meta-GGAs). It missed our check on the differences between one host's dopants. The array's shape matters. For 147 dopants in two shapes of cell, scaled to one concentration, r²SCAN's change of gap differed by a median of 0.012 eV (28% of it), and for one in ten by over 0.04 eV, or more than its own size. The edges are the host's own, at Γ and at X, and each is the mean of any states that the dopant splits, at one k-point of the cell. Its own states, a split-off one or another valley may lie further into the gap. To that is added the undoped host's change of gap, in r²SCAN, under the strain that would free the doped cell."], "members": [{"member": "B", "note": "In r²SCAN, TASK and LAK it has a moment. In r²SCAN, TASK and LAK its carriers are neither clearly free nor clearly bound. In r²SCAN, TASK and LAK a band edge isn't well defined."}, {"member": "N", "r²SCAN": -0.01, "TASK": -0.018, "LAK": -0.021}, {"member": "Al", "note": "In r²SCAN, TASK and LAK it has a moment.", "r²SCAN": 0.084, "TASK": 0.083, "LAK": 0.071}, {"member": "P", "r²SCAN": -0.03, "TASK": -0.042, "LAK": -0.046}, {"member": "Ga", "note": "In r²SCAN, TASK and LAK it has a moment.", "r²SCAN": 0.088, "TASK": 0.088, "LAK": 0.079}, {"member": "Ge", "note": "In r²SCAN, TASK and LAK a band edge isn't well defined."}, {"member": "As", "r²SCAN": -0.042, "TASK": -0.055, "LAK": -0.062}, {"member": "In", "note": "In r²SCAN, TASK and LAK it has a moment.", "r²SCAN": 0.082, "TASK": 0.078, "LAK": 0.065}, {"member": "Sn", "note": "In r²SCAN, TASK and LAK other states lie between the host's edges, so the cell's own gap is narrower.", "r²SCAN": 0.079, "TASK": 0.077, "LAK": 0.065}, {"member": "Sb", "r²SCAN": -0.187, "TASK": -0.226, "LAK": -0.238}, {"member": "Te", "r²SCAN": -0.085, "TASK": -0.111, "LAK": -0.126}, {"member": "Bi", "note": "In r²SCAN, TASK and LAK its effect on the Fermi level is uncertain. In r²SCAN, TASK and LAK a band edge isn't well defined. In TASK and LAK it mixes so much with the band that its mass is rough."}], "agreement": {"margin": 0.01, "all methods": {"on_each_member's_sign": {"agree": 8, "disagree": 0, "too_close_to_tell": 1}, "on_each_pair's_order": {"agree": 30, "disagree": 0, "too_close_to_tell": 6}}, "TASK against r²SCAN": {"on_each_member's_sign": {"agree": 8, "disagree": 0, "too_close_to_tell": 1}, "on_each_pair's_order": {"agree": 30, "disagree": 0, "too_close_to_tell": 6}, "mean_difference": -0.0117, "mean_absolute_difference_as_percent_of_the_mean_size": 15.3, "mean_absolute_difference_in_changes_between_members_as_percent_of_their_mean_size": 13.3}, "LAK against r²SCAN": {"on_each_member's_sign": {"agree": 8, "disagree": 0, "too_close_to_tell": 1}, "on_each_pair's_order": {"agree": 30, "disagree": 0, "too_close_to_tell": 6}, "mean_difference": -0.0213, "mean_absolute_difference_as_percent_of_the_mean_size": 27.9, "mean_absolute_difference_in_changes_between_members_as_percent_of_their_mean_size": 14.0}}}, {"quantity": "the lattice's mean linear strain over the dopants' density, in Å³", "methods_and_checks": ["r²SCAN in VASP 6.6.1 (our patched build): the stress of an ordered supercell, relaxed at the undoped lattice, over the host's stiffness. Against measured lattices, for 17 dopants in Si, Ge, diamond, GaAs, GaSb and two oxides, the median error in the strain over the dopants' density was 0.25 Å³, or 9%, with every sign right, which passed our check. In those oxides, Nb's in SrTiO₃ was 1% too large, and Sn's in In₂O₃ 37% too small. It has no layered host."], "members": [{"member": "B", "note": "In r²SCAN, TASK and LAK it has a moment. In r²SCAN, TASK and LAK its carriers are neither clearly free nor clearly bound. In r²SCAN, TASK and LAK a band edge isn't well defined.", "r²SCAN": 1.64}, {"member": "N", "r²SCAN": -1.03}, {"member": "Al", "note": "In r²SCAN, TASK and LAK it has a moment.", "r²SCAN": 6.15}, {"member": "P", "r²SCAN": 3.8}, {"member": "Ga", "note": "In r²SCAN, TASK and LAK it has a moment.", "r²SCAN": 5.56}, {"member": "Ge", "note": "In r²SCAN, TASK and LAK a band edge isn't well defined.", "r²SCAN": 5.56}, {"member": "As", "r²SCAN": 4.83}, {"member": "In", "note": "In r²SCAN, TASK and LAK it has a moment.", "r²SCAN": 7.43}, {"member": "Sn", "note": "In r²SCAN, TASK and LAK other states lie between the host's edges, so the cell's own gap is narrower.", "r²SCAN": 7.84}, {"member": "Sb", "r²SCAN": 7.31}, {"member": "Te", "r²SCAN": 6.66}, {"member": "Bi", "note": "In r²SCAN, TASK and LAK its effect on the Fermi level is uncertain. In r²SCAN, TASK and LAK a band edge isn't well defined. In TASK and LAK it mixes so much with the band that its mass is rough.", "r²SCAN": 8.0}]}, {"quantity": "the Fermi level's depth into the conduction band, in eV", "methods_and_checks": ["Plane-wave PAW calculations in VASP 6.6.1 (our patched build) of ordered supercells with the undoped lattice, on r²SCAN's structures (with rVV10 in a layered host), with no spin–orbit coupling. Our own script unfolds their bands onto the host's. The rise of the absorption edge, or of the Fermi level over the valence edge, missed our check: for 10 donors in oxides and GaN, HSE06's was always above the measured one, by a median of 0.24 eV, or 82%, and the meta-GGAs' by 0.23 to 0.29 eV. It had the right order in 39 of the 41 pairs of one lab's samples that differ by over 0.05 eV. Between two shapes of cell, for 120 donors and acceptors in r²SCAN, the dopant's effect on the Fermi level differed by a median of 0.006 eV (2% of its depth), and for one in ten by over 0.04 eV (9%). Its effect on the mass differed by under 4% of the mass for nine in ten."], "members": [{"member": "N", "r²SCAN": 0.296, "TASK": 0.316, "LAK": 0.285}, {"member": "P", "r²SCAN": 0.293, "TASK": 0.312, "LAK": 0.279}, {"member": "As", "r²SCAN": 0.281, "TASK": 0.297, "LAK": 0.262}, {"member": "Sb", "r²SCAN": 0.262, "TASK": 0.27, "LAK": 0.228}, {"member": "Bi", "note": "In r²SCAN, TASK and LAK its effect on the Fermi level is uncertain. In r²SCAN, TASK and LAK a band edge isn't well defined. In TASK and LAK it mixes so much with the band that its mass is rough.", "r²SCAN": 0.232, "TASK": 0.231, "LAK": 0.179}], "agreement": {"margin": 0.03, "all methods": {"on_each_member's_sign": {"agree": 5, "disagree": 0}, "on_each_pair's_order": {"agree": 5, "disagree": 0, "too_close_to_tell": 5}}, "TASK against r²SCAN": {"on_each_member's_sign": {"agree": 5, "disagree": 0}, "on_each_pair's_order": {"agree": 5, "disagree": 0, "too_close_to_tell": 5}, "mean_difference": 0.0124, "mean_absolute_difference_as_percent_of_the_mean_size": 4.7, "mean_absolute_difference_in_changes_between_members_as_percent_of_their_mean_size": 33.3}, "LAK against r²SCAN": {"on_each_member's_sign": {"agree": 5, "disagree": 0}, "on_each_pair's_order": {"agree": 5, "disagree": 0, "too_close_to_tell": 5}, "mean_difference": -0.0262, "mean_absolute_difference_as_percent_of_the_mean_size": 9.6, "mean_absolute_difference_in_changes_between_members_as_percent_of_their_mean_size": 65.4}}}, {"quantity": "the electrons' optical mass, in free electron masses", "methods_and_checks": ["Plane-wave PAW calculations in VASP 6.6.1 (our patched build) of ordered supercells with the undoped lattice, on r²SCAN's structures (with rVV10 in a layered host), with no spin–orbit coupling. Our own script unfolds their bands onto the host's. The masses missed our check against measured plasma energies: for 10 pairs of host and dopant, HSE06's median error was 32%, and the meta-GGAs' 19 to 34%. In HSE06, Mo in In₂O₃ got no mass, and counts as a miss. P in Ge was within 1%, Sn in In₂O₃ about 10% too light, C in GaAs 45% too heavy, and Nb in SrTiO₃ 65% too light. Two labs' masses for Al in ZnO themselves differ by a factor of 1.8. Between two shapes of cell, for 120 donors and acceptors in r²SCAN, the dopant's effect on the Fermi level differed by a median of 0.006 eV (2% of its depth), and for one in ten by over 0.04 eV (9%). Its effect on the mass differed by under 4% of the mass for nine in ten."], "members": [{"member": "N", "r²SCAN": 0.327, "TASK": 0.308, "LAK": 0.337}, {"member": "P", "r²SCAN": 0.326, "TASK": 0.307, "LAK": 0.335}, {"member": "As", "r²SCAN": 0.325, "TASK": 0.306, "LAK": 0.334}, {"member": "Sb", "r²SCAN": 0.325, "TASK": 0.306, "LAK": 0.335}, {"member": "Bi", "note": "In r²SCAN, TASK and LAK its effect on the Fermi level is uncertain. In r²SCAN, TASK and LAK a band edge isn't well defined. In TASK and LAK it mixes so much with the band that its mass is rough.", "r²SCAN": 0.323, "TASK": 0.304, "LAK": 0.332}], "agreement": {"margin": 0.02, "all methods": {"on_each_member's_sign": {"agree": 5, "disagree": 0}, "on_each_pair's_order": {"agree": 0, "disagree": 0, "too_close_to_tell": 10}}, "TASK against r²SCAN": {"on_each_member's_sign": {"agree": 5, "disagree": 0}, "on_each_pair's_order": {"agree": 0, "disagree": 0, "too_close_to_tell": 10}, "mean_difference": -0.019, "mean_absolute_difference_as_percent_of_the_mean_size": 5.8, "mean_absolute_difference_in_changes_between_members_as_percent_of_their_mean_size": null}, "LAK against r²SCAN": {"on_each_member's_sign": {"agree": 5, "disagree": 0}, "on_each_pair's_order": {"agree": 0, "disagree": 0, "too_close_to_tell": 10}, "mean_difference": 0.0094, "mean_absolute_difference_as_percent_of_the_mean_size": 2.9, "mean_absolute_difference_in_changes_between_members_as_percent_of_their_mean_size": null}}}, {"quantity": "the electrons' optical mass over that of the undoped host's rigid bands with as many, less one, in %", "methods_and_checks": ["Plane-wave PAW calculations in VASP 6.6.1 (our patched build) of ordered supercells with the undoped lattice, on r²SCAN's structures (with rVV10 in a layered host), with no spin–orbit coupling. Our own script unfolds their bands onto the host's. Between two shapes of cell, for 120 donors and acceptors in r²SCAN, the dopant's effect on the Fermi level differed by a median of 0.006 eV (2% of its depth), and for one in ten by over 0.04 eV (9%). Its effect on the mass differed by under 4% of the mass for nine in ten."], "members": [{"member": "N", "r²SCAN": 0.0, "TASK": 0.0, "LAK": 0.0}, {"member": "P", "r²SCAN": 0.0, "TASK": 0.0, "LAK": 0.0}, {"member": "As", "r²SCAN": 0.0, "TASK": 0.0, "LAK": -1.0}, {"member": "Sb", "r²SCAN": 0.0, "TASK": 0.0, "LAK": 0.0}, {"member": "Bi", "note": "In r²SCAN, TASK and LAK its effect on the Fermi level is uncertain. In r²SCAN, TASK and LAK a band edge isn't well defined. In TASK and LAK it mixes so much with the band that its mass is rough.", "r²SCAN": -1.0, "TASK": -1.0, "LAK": -1.0}], "agreement": {"margin": 8.0, "all methods": {"on_each_member's_sign": {"agree": 0, "disagree": 0, "too_close_to_tell": 5}, "on_each_pair's_order": {"agree": 0, "disagree": 0, "too_close_to_tell": 10}}, "TASK against r²SCAN": {"on_each_member's_sign": {"agree": 0, "disagree": 0, "too_close_to_tell": 5}, "on_each_pair's_order": {"agree": 0, "disagree": 0, "too_close_to_tell": 10}, "mean_difference": 0.0, "mean_absolute_difference_as_percent_of_the_mean_size": null, "mean_absolute_difference_in_changes_between_members_as_percent_of_their_mean_size": null}, "LAK against r²SCAN": {"on_each_member's_sign": {"agree": 0, "disagree": 0, "too_close_to_tell": 5}, "on_each_pair's_order": {"agree": 0, "disagree": 0, "too_close_to_tell": 10}, "mean_difference": -0.2, "mean_absolute_difference_as_percent_of_the_mean_size": null, "mean_absolute_difference_in_changes_between_members_as_percent_of_their_mean_size": null}}}, {"quantity": "the scattering potential for electrons, in eV Å³", "methods_and_checks": ["Plane-wave PAW calculations in VASP 6.6.1 (our patched build) of ordered supercells with the undoped lattice, on r²SCAN's structures (with rVV10 in a layered host), with no spin–orbit coupling. Our own script unfolds their bands onto the host's. The array folds host states near the conduction edge onto each other, and the dopant's self-consistent potential mixes them. The scattering potential is the root-mean-square matrix element between those that first become nearly level, about 0.00 eV from the edge and 1.44 Å⁻¹ apart, times the cell's volume. Where a second band is nearly level at the same wavevector, the mean includes the element with it too, which may be zero by symmetry. In the Born approximation the rate of scattering between them goes as its square. It isn't a mobility, and says nothing of scattering between other states. It's left out where the dopant mixes them strongly with further levels. It hasn't been checked against measurements."], "members": [{"member": "N", "r²SCAN": 44.0, "TASK": 46.0, "LAK": 48.0}, {"member": "P", "r²SCAN": 69.0, "TASK": 75.0, "LAK": 82.0}, {"member": "Ge", "note": "In r²SCAN, TASK and LAK a band edge isn't well defined.", "r²SCAN": 59.0, "TASK": 68.0, "LAK": 70.0}, {"member": "As", "r²SCAN": 100.0, "TASK": 120.0, "LAK": 120.0}, {"member": "Sn", "note": "In r²SCAN, TASK and LAK other states lie between the host's edges, so the cell's own gap is narrower.", "r²SCAN": 91.0, "TASK": 110.0, "LAK": 110.0}, {"member": "Sb", "r²SCAN": 140.0, "TASK": 160.0, "LAK": 170.0}, {"member": "Te", "r²SCAN": 240.0, "TASK": 280.0, "LAK": 300.0}, {"member": "Bi", "note": "In r²SCAN, TASK and LAK its effect on the Fermi level is uncertain. In r²SCAN, TASK and LAK a band edge isn't well defined. In TASK and LAK it mixes so much with the band that its mass is rough.", "r²SCAN": 190.0, "TASK": 220.0, "LAK": 240.0}], "agreement": {"margin": 10.0, "all methods": {"on_each_member's_sign": {"agree": 8, "disagree": 0}, "on_each_pair's_order": {"agree": 26, "disagree": 0, "too_close_to_tell": 2}}, "TASK against r²SCAN": {"on_each_member's_sign": {"agree": 8, "disagree": 0}, "on_each_pair's_order": {"agree": 26, "disagree": 0, "too_close_to_tell": 2}, "mean_difference": 18.2, "mean_absolute_difference_as_percent_of_the_mean_size": 15.6, "mean_absolute_difference_in_changes_between_members_as_percent_of_their_mean_size": 18.7}, "LAK against r²SCAN": {"on_each_member's_sign": {"agree": 8, "disagree": 0}, "on_each_pair's_order": {"agree": 26, "disagree": 0, "too_close_to_tell": 2}, "mean_difference": 25.9, "mean_absolute_difference_as_percent_of_the_mean_size": 22.2, "mean_absolute_difference_in_changes_between_members_as_percent_of_their_mean_size": 28.4}}}, {"quantity": "the scattering potential for holes, in eV Å³", "methods_and_checks": ["Plane-wave PAW calculations in VASP 6.6.1 (our patched build) of ordered supercells with the undoped lattice, on r²SCAN's structures (with rVV10 in a layered host), with no spin–orbit coupling. Our own script unfolds their bands onto the host's. The array folds host states near the valence edge onto each other, and the dopant's self-consistent potential mixes them. The scattering potential is the root-mean-square matrix element between those that first become nearly level, about 0.05 eV from the edge and 0.48 Å⁻¹ apart, times the cell's volume. Where a second band is nearly level at the same wavevector, the mean includes the element with it too, which may be zero by symmetry. In the Born approximation the rate of scattering between them goes as its square. It isn't a mobility, and says nothing of scattering between other states. It's left out where the dopant mixes them strongly with further levels. It hasn't been checked against measurements."], "members": [{"member": "Al", "note": "In r²SCAN, TASK and LAK it has a moment.", "r²SCAN": 82.0, "TASK": 86.0, "LAK": 81.0}, {"member": "Ga", "note": "In r²SCAN, TASK and LAK it has a moment.", "r²SCAN": 91.0, "TASK": 95.0, "LAK": 89.0}, {"member": "In", "note": "In r²SCAN, TASK and LAK it has a moment.", "r²SCAN": 76.0, "TASK": 79.0, "LAK": 74.0}], "agreement": {"margin": 10.0, "all methods": {"on_each_member's_sign": {"agree": 3, "disagree": 0}, "on_each_pair's_order": {"agree": 1, "disagree": 0, "too_close_to_tell": 2}}, "TASK against r²SCAN": {"on_each_member's_sign": {"agree": 3, "disagree": 0}, "on_each_pair's_order": {"agree": 1, "disagree": 0, "too_close_to_tell": 2}, "mean_difference": 3.67, "mean_absolute_difference_as_percent_of_the_mean_size": 4.4, "mean_absolute_difference_in_changes_between_members_as_percent_of_their_mean_size": null}, "LAK against r²SCAN": {"on_each_member's_sign": {"agree": 3, "disagree": 0}, "on_each_pair's_order": {"agree": 1, "disagree": 0, "too_close_to_tell": 2}, "mean_difference": -1.67, "mean_absolute_difference_as_percent_of_the_mean_size": 2.0, "mean_absolute_difference_in_changes_between_members_as_percent_of_their_mean_size": null}}}]}